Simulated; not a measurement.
{"formula": "Ta6Cu8Be15", "space_group": "Fm-3m", "property": "orbital make-up of the electronic states", "method": {"name": "r²SCAN, with Löwdin's projections of the states", "program": "our DFT code", "known_error": "In our tests on 61 crystals, our DFT code and VASP agreed within 0.05 eV on a centre and 1 point on a share nine times in ten, but another choice of orbitals often changes a share by 10 to 60% of itself, and typically moves a centre by 0.1 eV, or by 0.3 for an early metal's d and 0.7 for a metal's p."}, "notes": ["Our DFT code projects the states on free atoms' orbitals, made orthogonal by Löwdin's method, and our own script averages over energy, so counts and shares are approximate.", "A shell's centre is the mean energy of the middle 80% of its filled states, over all its element's atoms, and its marks are the means around their 10% and 90% points. Its count includes its share of the bonds, so a formally empty shell has one too.", "Energies are from the Fermi level, and states are counted down to −12 eV, or −17 for Ta 5d. A shell may have gaps between its marks, so its centre is a mean and needn't be a level. Weight in a distant band can pull a mark far out, and the centre too.", "Densities of states are of both spins, and are converged to about 5%, except beside narrow peaks and in dips. Those at the Fermi level are averaged over about 0.1 eV, so beside a steep edge they take in its tail.", "The rest of the states lies in shells that aren't named, such as most elements' outer s, or in no orbital, as between the atoms. Most metals' empty p shells aren't projected on, so their neighbours' counts and shares take in part of that weight.", "These states are calculated without spin–orbit coupling, which would split Ta 5d."], "caution": "The crystal's structure or ground state is in some doubt; see the notes after the results.", "structure": {"cell": {"a": 10.759}, "sites": [["Ta", "24e", 0.3071, 0, 0], ["Cu", "32f", 0.1227, 0.1227, 0.1227], ["Be", "4a", 0, 0, 0], ["Be", "24d", 0, 0.25, 0.25], ["Be", "32f", 0.3271, 0.3271, 0.3271]], "relaxed_in": "r²SCAN", "starting_structure": "a calculated one from the Materials Project"}, "values": {"filled_shells": {"Ta 5d": {"electrons_per_atom": 3.9, "centre_eV": -2.26, "lower_mark_eV": -5.2, "upper_mark_eV": -0.4}, "Cu 3d": {"electrons_per_atom": 9.6, "centre_eV": -3.85, "lower_mark_eV": -4.9, "upper_mark_eV": -2.5}}, "states_at_the_fermi_level_per_eV_per_atom": 0.19, "mean_states_per_eV_per_atom_in_ranges_from_the_fermi_level": {"−1.5 to 0 eV": 0.45, "−0.3 to 0 eV": 0.54, "0 to 0.3 eV": 0.15, "0 to 1.5 eV": 0.3}, "shares_at_the_fermi_level_percent": {"Ta 5d": 52, "Cu 3d": 12, "the rest": 36}, "states_at_the_fermi_level_per_eV_per_atom_of_its_element": {"Ta 5d": 0.48, "Cu 3d": 0.084}}, "ground_state": {"method": "r²SCAN", "program": "our DFT code", "energy_above_hull_meV_per_atom": 0, "magnetic_order": "none"}, "notes_on_the_results": {"notes": ["Within 1.5 eV of the Fermi level the density of states, per eV and atom and averaged over about 0.1 eV, is highest (0.76) at −1.20 eV. Within 1.5 eV of the Fermi level it is lowest (0.13) at +0.10 eV.", "The remaining notes are on the crystal's structure and ground state.", "The ground state's bands, in r²SCAN, touch or overlap only slightly, and that functional can close a real gap."]}, "run_times": {"this_property": ["Our DFT code, r²SCAN single point with density of states (29 atoms, 6×6×6 k-mesh, 11×11×11 k-mesh for the density of states): 24 s on 16 vCPUs (AMD EPYC)."]}}